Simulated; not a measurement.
{"formula": "CaB4O7", "space_group": "P2_1/c", "property": "relaxed structure and ground state", "method": {"name": "AM05", "program": "VASP 6.6.1", "in_general": "The crystal is relaxed with density functional theory in VASP, a plane-wave PAW code, using AM05, a GGA functional, with spin. DFT starts from a learned potential's guess (PET-MAD or PET-OMat) where that lies near the starting structure, and from the starting structure too where the guess goes far. A few collinear magnetic orders are tried wherever a moment survives, and the relaxation keeps the starting symmetry unless such an order lowers it. All this is at 0 K, for perfectly ordered crystals, without zero-point energy, spin–orbit coupling, a Hubbard U or long-range dispersion forces. VASP gives the energies, forces and stresses, and our own optimiser moves the atoms and the cell, with the stress corrected for the finite cutoff."}, "structure": {"cell": {"a": 7.885, "b": 9.873, "c": 14.459, "beta": 120.79}, "sites": [["Ca", "4e", 0.0082, 0.1132, 0.3433], ["Ca", "4e", 0.3527, 0.0824, 0.0576], ["B", "4e", 0.0821, 0.5729, 0.6822], ["B", "4e", 0.1293, 0.7109, 0.5527], ["B", "4e", 0.2254, 0.1119, 0.8017], ["B", "4e", 0.2248, 0.1753, 0.2092], ["B", "4e", 0.2736, 0.6742, 0.869], ["B", "4e", 0.2895, 0.5839, 0.035], ["B", "4e", 0.2982, 0.111, 0.6513], ["B", "4e", 0.4364, 0.709, 0.5425], ["O", "4e", 0.0057, 0.1507, 0.9239], ["O", "4e", 0.0748, 0.0286, 0.8025], ["O", "4e", 0.1253, 0.6507, 0.0458], ["O", "4e", 0.1574, 0.245, 0.2658], ["O", "4e", 0.1968, 0.0432, 0.1793], ["O", "4e", 0.2161, 0.5776, 0.9162], ["O", "4e", 0.2132, 0.6739, 0.7618], ["O", "4e", 0.2616, 0.6373, 0.5402], ["O", "4e", 0.2662, 0.0415, 0.7229], ["O", "4e", 0.3081, 0.0566, 0.5688], ["O", "4e", 0.3121, 0.2522, 0.6603], ["O", "4e", 0.3894, 0.7188, 0.4288], ["O", "4e", 0.401, 0.1115, 0.9091], ["O", "4e", 0.4652, 0.6622, 0.0917]], "relaxed_in": "AM05", "starting_structure": "a measured one from the Crystallography Open Database", "before_relaxation": {"space_group": "P2_1/c", "cell": {"a": 7.85, "b": 9.95, "c": 14.381, "beta": 120.96}, "sites": [["Ca", "4e", 0.0176, 0.1179, 0.3476], ["Ca", "4e", 0.3633, 0.0809, 0.0667], ["B", "4e", 0.083, 0.568, 0.681], ["B", "4e", 0.131, 0.709, 0.551], ["B", "4e", 0.221, 0.108, 0.802], ["B", "4e", 0.224, 0.18, 0.208], ["B", "4e", 0.278, 0.673, 0.869], ["B", "4e", 0.29, 0.586, 0.035], ["B", "4e", 0.303, 0.106, 0.654], ["B", "4e", 0.436, 0.707, 0.541], ["O", "4e", 0.008, 0.147, 0.926], ["O", "4e", 0.069, 0.025, 0.802], ["O", "4e", 0.121, 0.654, 0.044], ["O", "4e", 0.149, 0.25, 0.261], ["O", "4e", 0.197, 0.049, 0.178], ["O", "4e", 0.219, 0.577, 0.916], ["O", "4e", 0.221, 0.668, 0.761], ["O", "4e", 0.259, 0.637, 0.538], ["O", "4e", 0.272, 0.037, 0.725], ["O", "4e", 0.31, 0.054, 0.57], ["O", "4e", 0.317, 0.248, 0.663], ["O", "4e", 0.386, 0.719, 0.426], ["O", "4e", 0.397, 0.11, 0.912], ["O", "4e", 0.471, 0.665, 0.093]]}}, "values": {"volume_Å3_per_atom": 10.07, "density_g_per_cm3": 2.68, "band_gap_eV": 5.8, "least_direct_gap_eV": 5.8, "magnetic_order": "none"}, "measured": ["The calculation began from the structure of COD 1531019 (Zayakina and Brovkin, Kristallografiya, 1977)."], "notes_on_the_results": {"notes": ["Relaxed CaB₄O₇: space group P2_1/c, 96 atoms in the primitive cell, 10.07 Å³ per atom, 2.68 g/cm³", "Neighbours: Ca1 has 8 O at 2.33 to 2.94 Å [1 more O at 3.45 Å]. Ca2 has 7 O at 2.26 to 2.64 Å [2 more O at 3.23 to 3.29 Å]. B1, B3, B6 and B8 have 4 O at 1.42 to 1.53 Å. B2, B4, B5 and B7 have 3 O at 1.35 to 1.41 Å. O1 and O13 have 2 B at 1.40 to 1.53 Å (116 to 129° apart) and 2 Ca at 2.38 to 2.61 Å. O2, O3, O4, O6, O9, O11 and O12 have 2 B at 1.37 to 1.53 Å (117 to 127° apart) and 1 Ca at 2.33 to 2.41 Å. O5, O7 and O10 have 2 B at 1.35 to 1.47 Å (126 to 138° apart) and 1 Ca at 2.64 to 2.94 Å. O8 has 2 B at 1.36 and 1.53 Å (120° apart) and 1 Ca at 2.26 Å. O14 has 2 B at 1.42 Å (110° apart). The shortest Ca–B distance is 2.85 Å and Ca–Ca 3.84 Å.", "Elemental O couldn't be calculated in AM05, so there is no formation energy.", "Magnetism: no moments survive from a start with parallel spins.", "Band gap (AM05): 5.80 eV, direct, at Γ."]}, "run_times": {"this_calculation": ["The learned potential PET-MAD, first guess at the structure, which DFT may not use (96 atoms): 63 s on 4 vCPUs (AMD EPYC).", "VASP, AM05 single point, 2 runs (96 atoms): 9.7 min (6 k-points, spin-polarised, light settings) and 18 min (24 k-points) on 32 vCPUs (AMD EPYC).", "The learned potential PET-OMat, finite-difference Hessian to precondition DFT's relaxation (96 atoms): 71 s on 4 vCPUs (AMD EPYC).", "VASP, AM05 relaxation (96 atoms, 6 k-points, 6 steps): 52 min on 32 vCPUs (AMD EPYC).", "VASP, AM05 single point with band energies (96 atoms, 12 k-points, bands at 70 k-points): 67 min on 32 vCPUs (AMD EPYC).", "Together these used 79 vCPU-hours."]}}